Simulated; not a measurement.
{"material": "5 layers of InSe, stacked as AbbA CaaC BccB CaaC AbbA", "series": ["5 layers of InSe: the stacking changes"], "method": "Plane-wave PAW DFT in VASP, with static nuclei and a dipole correction, for a free-standing stack. It's relaxed in r²SCAN+rVV10 at 380 eV and 9×9 k-points, and again in each of rev-vdW-DF2, optB86b-vdW and LDA, on that method's own lattice. The lattice is the lone layer's. HSE06-D3(BJ) gives single points on the r²SCAN+rVV10 structures, at 350 eV and 6×6 k-points. Levels are generalised Kohn–Sham ones, on the mesh and the lines of symmetry, or for HSE06 on its mesh and at the main method's edges and valleys. Spin–orbit coupling is left out unless it's named, and starts with spin were tried in r²SCAN+rVV10. Each layer's type of structure is assumed, and it may never have been made in that form. The stacking is chosen, and keeps its threefold symmetry. It needn't be the lowest. The FFT grids are set by hand, so that compared runs share them, and VASP warns wherever one is under its accurate size.", "definitions": "A stacking's letters are its planes' sites from the bottom, with capitals for the anions and a space between layers. Two layers are parallel if the sites run the same way from the first plane of each to its second. The binding energy is against the layers alone on the same lattice, per area of one interface, and a spacing is between the facing planes of atoms. The potential's step is the electrostatic potential in the vacuum above less that below, and so is positive where the dipole points up. An electron's vacuum level is that much higher below than above. The polarisation is the dipole per area, which is ε₀ times the step. The moved electrons are those that cross the middle of a gap as the layers are put together.", "known_errors": ["Against measurements, r²SCAN+rVV10's mean absolute error, as a share of their mean, is 16% for the steps of BN's and four dichalcogenides' parallel stacks of 2 to 6 layers (chiefly Wang et al., arXiv:2108.07659, and Cao et al., arXiv:2407.20303; 14 values, mostly too low; 18% in changes between like cases, with 13 of 16 the right way; mark met); 0.3% for hexagonal layers' lattice constants, against their bulk crystals' (11 values, mostly too high; 2.2% in changes between like cases, with 53 of 53 the right way; mark met); 1.6% for the distances between layers' middles, against their bulk crystals' (13 values, mostly too high; 3.4% in changes between like cases, with 67 of 67 the right way; mark met). The marks are our own, and were set beforehand.", "r²SCAN+rVV10's steps are 10% off measured ones in bilayers and 20% in thicker stacks, for BN and dichalcogenides. It puts MoS₂'s above those of WS₂, MoSe₂ and WSe₂, where the one study of all four puts it lowest.", "The LDA has no long-range dispersion. Its binding energies in an early sample of bilayers differ from r²SCAN+rVV10's by 34% (144 cases, mostly below, and 50% at worst).", "Band edges and gaps weren't checked against measurements. These methods' gaps, HSE06's included, are usually under a free layer's quasiparticle gap."], "layers": [{"layer": "InSe", "structure": "of GaSe's type", "r²SCAN+rVV10": {"own_lattice_constant_A": 4.005, "strain_percent": 0.0, "size_of_its_own_step_V": 0.0}}], "each_layer_against_the_one_below": ["parallel", "parallel", "parallel", "parallel"], "lattice_constant_A": {"r²SCAN+rVV10": 4.005, "rev-vdW-DF2": 4.035, "optB86b-vdW": 4.022, "LDA": 3.951}, "binding_energy_meV_per_A2": {"r²SCAN+rVV10": 14.89, "LDA": 10.19}, "spacings_from_the_bottom_A": {"r²SCAN+rVV10": [3.124, 3.115, 3.115, 3.124], "rev-vdW-DF2": [3.012, 3.008, 3.008, 3.012], "optB86b-vdW": [3.015, 3.012, 3.012, 3.015], "LDA": [2.869, 2.872, 2.872, 2.869]}, "potential's_step_mV": {"r²SCAN+rVV10": 0.0, "rev-vdW-DF2": 0.0, "optB86b-vdW": 0.0, "LDA": 0.0, "HSE06-D3(BJ)": 0.0}, "methods_agree_on_its_sign": "too small to tell", "polarisation_pC_per_m": {"r²SCAN+rVV10": 0.0, "rev-vdW-DF2": 0.0, "optB86b-vdW": 0.0, "LDA": 0.0, "HSE06-D3(BJ)": 0.0}, "rise_of_the_mean_potential_at_the_atoms_from_each_layer_to_the_next_mV": {"r²SCAN+rVV10": [15.4, 2.9, -2.9, -15.4], "rev-vdW-DF2": [30.2, 12.6, -12.6, -30.3], "rev-vdW-DF2 with spin–orbit coupling": [30.5, 12.9, -12.9, -30.5], "optB86b-vdW": [28.9, 11.9, -11.9, -29.0], "LDA": [35.2, 18.5, -18.5, -35.2], "HSE06": [13.3, 1.0, -0.9, -13.3]}, "electrons_moved_up_across_each_gap_1e12_per_cm2": {"r²SCAN+rVV10": [-0.42, -0.34, 0.34, 0.42]}, "gap_eV": {"r²SCAN+rVV10": 1.099, "rev-vdW-DF2": 0.525, "rev-vdW-DF2 with spin–orbit coupling": 0.508, "optB86b-vdW": 0.602, "LDA": 0.599, "HSE06": 1.428}, "valence_and_conduction_edges_against_the_vacuum_above_eV": {"r²SCAN+rVV10": [-5.67, -4.571], "rev-vdW-DF2": [-5.589, -5.064], "rev-vdW-DF2 with spin–orbit coupling": [-5.563, -5.055], "optB86b-vdW": [-5.565, -4.962], "LDA": [-5.502, -4.902], "HSE06": [-5.873, -4.444]}, "their_places": {"r²SCAN+rVV10": ["0.07 of the way from Γ to K, with 10%, 24%, 32%, 24% and 10% on the layers from the bottom", "Γ, with 15%, 23%, 25%, 23% and 15% on the layers from the bottom"], "rev-vdW-DF2 with spin–orbit coupling": ["0.12 of the way from Γ to K, with 11%, 24%, 30%, 24% and 11% on the layers from the bottom", "Γ, with 19%, 21%, 21%, 21% and 19% on the layers from the bottom"], "HSE06": ["0.07 of the way from Γ to K, with 9%, 24%, 33%, 24% and 9% on the layers from the bottom", "Γ, with 14%, 23%, 26%, 23% and 14% on the layers from the bottom"]}, "r²SCAN+rVV10_structure": {"cell_A": [[3.4685, -2.0026, 0.0], [3.4685, 2.0026, 0.0], [0.0, 0.0, 54.0]], "fractional_positions": {"Se": "0.0000 0.0000 0.1370; 0.0000 0.0000 0.2360; 0.6667 0.6667 0.2938; 0.6667 0.6667 0.3928; 0.3333 0.3333 0.4505; 0.3333 0.3333 0.5495; 0.6667 0.6667 0.6072; 0.6667 0.6667 0.7062; 0.0000 0.0000 0.7640; 0.0000 0.0000 0.8630", "In": "0.3333 0.3333 0.1607; 0.3333 0.3333 0.2123; 0.0000 0.0000 0.3175; 0.0000 0.0000 0.3691; 0.6667 0.6667 0.4742; 0.6667 0.6667 0.5258; 0.0000 0.0000 0.6309; 0.0000 0.0000 0.6825; 0.3333 0.3333 0.7877; 0.3333 0.3333 0.8393"}}, "run_times": ["r²SCAN+rVV10 relaxation in VASP, 3 runs (4 atoms): 139 to 314 s each on 8 vCPUs (AMD EPYC, Intel Xeon).", "r²SCAN+rVV10 relaxation in VASP (20 atoms): 2,263 s on 32 vCPUs (Intel Xeon).", "r²SCAN+rVV10 single point and bands in VASP (20 atoms): 1,778 s on 32 vCPUs (AMD EPYC).", "rev-vdW-DF2 relaxation in VASP, 2 runs (4 atoms): 170 to 180 s each on 8 vCPUs (AMD EPYC, Intel Xeon).", "rev-vdW-DF2 relaxation in VASP (20 atoms): 692 s on 16 vCPUs (AMD EPYC).", "rev-vdW-DF2 single point and bands in VASP (20 atoms): 392 s on 32 vCPUs (AMD EPYC).", "rev-vdW-DF2 single point and bands with spin–orbit coupling in VASP (20 atoms): 2,078 s on 32 vCPUs (AMD EPYC).", "optB86b-vdW relaxation in VASP, 2 runs (4 atoms): 99 to 178 s each on 8 vCPUs (AMD EPYC, Intel Xeon).", "optB86b-vdW relaxation in VASP (20 atoms): 799 s on 16 vCPUs (AMD EPYC).", "optB86b-vdW single point and bands in VASP (20 atoms): 387 s on 32 vCPUs (AMD EPYC).", "LDA relaxation in VASP, 2 runs (4 atoms): 37 to 49 s each on 8 vCPUs (AMD EPYC, Intel Xeon).", "LDA relaxation in VASP (20 atoms): 565 s on 16 vCPUs (AMD EPYC).", "LDA single point and bands in VASP (20 atoms): 353 s on 32 vCPUs (AMD EPYC).", "r²SCAN+rVV10 single points with spin in VASP (20 atoms): 1,593 s on 32 vCPUs (Intel Xeon).", "r²SCAN+rVV10 single points of the layers, together and alone, in VASP (20 atoms): 969 s on 32 vCPUs (Intel Xeon).", "HSE06-D3(BJ) single point in VASP (20 atoms): 3,057 s on 32 vCPUs (AMD EPYC)."]}